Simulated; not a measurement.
{"material": "amorphous SiO₂/largely crystalline HfO₂ with an oxide layer of 75% Ho and 25% Nb", "family": "dipole layers between amorphous silica and largely crystalline hafnia", "design": {"dopant": "Nb", "codopant": "Ho", "share": 75}, "added_cations_1e14_per_cm2": {"Ho": 5.44, "Nb": 1.81}, "method": "Learned potentials made this structure. NEP89 quenched the two films, and PET-MAD relaxed them, and then, with every mass set to 25 u, melted the middle of the stack at 5000 K, held it at 3200 K for 4.5 ps, cooled it to 1400 K in 9 ps and then to 100 K, and relaxed it. r²SCAN in our DFT code at 500 eV (PAW, Γ point, dipole correction) then relaxed it for up to 12 steps, towards 0.12 eV/Å. Atoms tagged 0 stayed where the potentials put them, and those tagged 2 moved as one body. The undoped stacks' and crystalline oxides' values were calculated beforehand in our DFT code, with the same PAW files. A threshold shift is the vacuum step of a blank, which is the same stack with a layer of HfO₂, less this stack's. The learned potential is poor for open 4f shells, so it melted Y in place of Ho, and only the DFT relaxation tells the two apart. There Ho is trivalent, with its 4f electrons held in the core, so their levels are left out of the gap.", "check_against_measurements": "This method missed its check: for six elements, differences between mean shifts were 0.32 V off, where 0.25 was allowed and predicting no change gives 0.44. That supports a large change's direction, and not its size. The other quantities are unchecked. No measured shift was compared for Ho. No measured shift was compared for Nb.", "limits": "There is no silicon channel, gate metal or fixed charge, and the layer was put at the interface by hand. The potentials have no explicit long-range electrostatics. PET-MAD's energies favour large dipoles more than r²SCAN's do, so it probably exaggerates differences between layers. The slab's free faces can set its gap. The melt's height is fixed by an assumed volume for each oxide, which the added thickness mostly repeats.", "note": "This is one small glass. Its step scatters from glass to glass by 0.6 to 1.2 V, depending on the layer, so only the mean of many is a prediction. A state's shares are as our DFT code divides it among the atoms, and another division would give other shares.", "caution": "Some of these results are doubtful; see the notes after them.", "zero_of_the_shifts": "The blank only adds HfO₂ to HfO₂, which should shift nothing, yet its vacuum step lies 0.26 ± 0.05 V from that of the stack with no layer, for an unknown cause. So the zero of these shifts is unsure by about that much, and those from the blank were mostly more negative than the measured ones.", "threshold_shift_of_all_cells_V": {"mean": -0.393, "standard_error": 0.077, "cells": 127, "mean_from_the_stack_with_no_layer": -0.137}, "r2SCAN": {"vacuum_step_hafnia_less_silica_eV": 0.238, "slab_gap_eV": 3.528, "highest_filled_state_shares": {"Si": 0.0, "O": 0.94, "Hf": 0.03, "Nb": 0.01, "Ho": 0.02}, "lowest_empty_state_shares": {"Si": 0.14, "O": 0.55, "Hf": 0.01, "Nb": 0.27, "Ho": 0.03}, "threshold_shift_V": -2.016, "largest_force_left_eV_per_angstrom": 0.444, "dopants": {"Ho": {"effective_coordination_number": 5.28, "oxygen_bond_angstrom": 2.23, "share_of_its_oxygens_on_Si": 0.38, "share_of_its_oxygens_on_Hf": 0.5}, "Nb": {"effective_coordination_number": 4.6, "oxygen_bond_angstrom": 1.915, "share_of_its_oxygens_on_Si": 0.12, "share_of_its_oxygens_on_Hf": 0.38}}, "Si_O_Si_bridges": 42, "oxygens_on_one_Si": 11, "O_O_bonds": 0}, "structure_from_the_learned_potentials": {"cell_angstrom": [10.5, 10.5, 29.0], "elements": "Si O O Si O O O O O O O O O O Si O O O O Si O Si O Si O O O Si O O Si O Si Si O O O O O Si O O Si Si Si Si Si O O O O O O Si Si O O O Si Si Si Si O O O O O O Si Si O O O O O Hf O O Hf Hf O O O Hf Hf O Hf O Hf O O Hf O O O O O O O O O O Hf Hf O Hf O Hf Hf Hf O O Hf O O O O O O O O Hf O O O O O O Hf O O Hf O Hf Hf O Hf O Hf Hf Hf O O O Nb O Ho O O O Ho Ho O O Nb O Ho O O O O Ho O O Ho O", "tags": "0110000011001011011111110101001001100110111010111110011011000011000001101222211212122212221112222212212111211111211122111211212112221111222121221111111111111111111111", "positions_angstrom": [[5.218, 5.362, 7.806], [0.484, 4.589, 9.568], [8.363, 3.851, 9.203], [4.324, 3.213, 5.917], [1.137, 1.319, 5.733], [6.629, 0.207, 5.935], [0.399, 10.289, 7.887], [4.559, 6.758, 7.247], [1.129, 4.018, 12.169], [2.374, 1.608, 12.282], [2.836, 3.386, 5.275], [2.194, 7.564, 6.463], [0.803, 8.679, 10.032], [7.838, 1.337, 8.053], [1.03, 2.953, 9.019], [8.937, 6.4, 9.727], [4.456, 1.588, 6.046], [8.872, 9.034, 9.31], [4.766, 7.032, 11.132], [10.397, 3.388, 15.136], [5.354, 5.17, 9.386], [4.203, 10.011, 9.214], [3.031, 0.381, 9.887], [7.927, 1.909, 14.92], [0.028, 6.51, 5.314], [7.895, 1.822, 10.688], [10.154, 7.907, 7.468], [0.978, 8.223, 11.663], [5.563, 3.87, 5.041], [4.366, 4.037, 7.34], [1.996, 2.954, 13.127], [4.326, 9.26, 6.094], [7.028, 4.199, 5.743], [9.362, 5.072, 8.942], [10.326, 8.668, 12.661], [3.38, 8.829, 8.459], [7.637, 2.713, 5.951], [5.146, 9.507, 10.441], [4.643, 2.104, 10.975], [1.472, 2.885, 6.012], [3.013, 5.199, 10.684], [6.567, 7.642, 9.138], [5.856, 8.084, 10.589], [0.607, 7.782, 6.145], [1.438, 5.123, 11.05], [0.201, 0.11, 6.266], [8.048, 7.77, 9.857], [5.362, 4.699, 11.993], [0.043, 2.666, 16.573], [8.904, 3.193, 14.538], [7.335, 8.043, 11.331], [1.792, 2.91, 7.603], [9.182, 0.542, 5.954], [4.623, 5.446, 10.781], [8.516, 2.187, 9.286], [9.522, 5.233, 7.364], [6.53, 2.059, 14.026], [2.186, 2.759, 10.064], [10.381, 8.952, 8.7], [7.81, 1.194, 6.451], [5.103, 0.162, 6.487], [3.623, 8.076, 7.034], [10.176, 2.109, 9.113], [0.961, 2.441, 14.276], [5.194, 0.178, 8.095], [0.514, 9.245, 5.43], [6.644, 5.122, 7.038], [0.252, 3.848, 5.538], [9.777, 5.136, 5.777], [3.132, 1.676, 10.847], [0.049, 10.069, 16.82], [8.309, 4.967, 5.055], [1.726, 4.942, 17.975], [5.369, 8.412, 22.134], [5.37, 5.694, 21.95], [1.872, 6.948, 23.532], [1.871, 5.694, 21.95], [3.342, 2.436, 16.575], [8.807, 5.988, 19.796], [5.367, 1.692, 23.523], [3.715, 1.809, 20.082], [3.617, 0.4, 23.888], [3.614, 9.729, 20.278], [7.118, 9.53, 22.42], [0.119, 4.285, 22.438], [1.866, 3.168, 22.141], [3.65, 8.58, 18.424], [7.115, 2.84, 23.957], [8.866, 1.693, 23.526], [8.868, 3.171, 22.145], [7.054, 1.706, 20.019], [1.378, 6.307, 16.26], [7.126, 4.576, 20.292], [7.118, 8.094, 23.954], [1.862, 0.444, 21.937], [8.872, 5.699, 21.956], [8.865, 0.446, 21.937], [1.87, 8.415, 22.134], [5.392, 9.771, 18.278], [0.116, 2.839, 23.959], [5.367, 0.442, 21.936], [8.676, 0.531, 14.638], [3.618, 4.282, 22.43], [2.043, 0.59, 19.839], [0.203, 4.551, 20.272], [5.31, 5.816, 19.777], [3.62, 8.096, 23.952], [1.822, 6.058, 19.784], [5.386, 0.628, 19.802], [0.094, 3.554, 18.456], [5.32, 7.201, 17.99], [3.494, 4.547, 20.22], [5.369, 6.946, 23.533], [1.649, 2.23, 18.73], [0.101, 7.125, 19.914], [10.405, 7.559, 16.219], [7.115, 0.398, 23.893], [3.622, 5.651, 23.905], [7.049, 8.353, 16.289], [5.285, 1.901, 18.14], [9.338, 2.156, 19.013], [3.619, 9.531, 22.416], [5.256, 4.46, 18.316], [1.572, 9.723, 14.789], [7.12, 5.651, 23.91], [8.584, 9.817, 18.329], [8.87, 8.417, 22.142], [7.035, 9.693, 20.32], [8.723, 0.522, 19.87], [5.369, 3.167, 22.138], [0.127, 5.652, 23.913], [1.865, 1.692, 23.524], [8.934, 4.703, 18.224], [3.674, 3.146, 18.505], [7.06, 8.48, 18.528], [6.982, 7.045, 19.976], [0.12, 9.533, 22.418], [0.114, 0.398, 23.893], [8.872, 6.95, 23.538], [10.354, 8.574, 18.113], [7.118, 4.285, 22.435], [0.185, 10.062, 20.078], [3.616, 2.84, 23.954], [0.123, 8.095, 23.952], [5.476, 7.484, 15.942], [2.468, 10.243, 18.069], [6.371, 2.648, 11.952], [2.546, 6.806, 14.747], [4.918, 7.806, 14.08], [5.466, 5.666, 15.56], [5.15, 1.451, 15.922], [9.871, 9.254, 14.771], [8.746, 7.346, 18.249], [0.399, 4.892, 15.262], [3.158, 8.948, 14.216], [7.285, 2.102, 16.41], [4.224, 5.598, 13.838], [2.444, 8.6, 12.38], [3.829, 8.511, 16.302], [0.918, 6.56, 11.437], [1.82, 7.537, 18.042], [7.206, 3.211, 18.431], [4.101, 0.004, 14.501], [3.608, 7.084, 19.878], [1.581, 0.976, 16.371], [3.262, 3.699, 13.72]]}, "structure_after_r2SCAN": {"cell_angstrom": [10.5, 10.5, 29.0], "elements": "Si O O Si O O O O O O O O O O Si O O O O Si O Si O Si O O O Si O O Si O Si Si O O O O O Si O O Si Si Si Si Si O O O O O O Si Si O O O Si Si Si Si O O O O O O Si Si O O O O O Hf O O Hf Hf O O O Hf Hf O Hf O Hf O O Hf O O O O O O O O O O Hf Hf O Hf O Hf Hf Hf O O Hf O O O O O O O O Hf O O O O O O Hf O O Hf O Hf Hf O Hf O Hf Hf Hf O O O Nb O Ho O O O Ho Ho O O Nb O Ho O O O O Ho O O Ho O", "tags": "0110000011001011011111110101001001100110111010111110011011000011000001101222211212122212221112222212212111211111211122111211212112221111222121221111111111111111111111", "positions_angstrom": [[5.218, 5.362, 7.806], [0.413, 4.559, 9.532], [8.318, 3.846, 9.186], [4.324, 3.213, 5.917], [1.137, 1.319, 5.733], [6.629, 0.207, 5.935], [0.399, 10.289, 7.887], [4.559, 6.758, 7.247], [1.089, 3.953, 12.172], [2.08, 1.407, 12.071], [2.836, 3.386, 5.275], [2.194, 7.564, 6.463], [0.81, 8.566, 9.955], [7.838, 1.337, 8.053], [0.985, 2.948, 8.997], [8.839, 6.412, 9.684], [4.456, 1.588, 6.046], [8.875, 9.064, 9.316], [4.68, 7.105, 10.971], [9.698, 3.042, 14.729], [5.282, 5.162, 9.391], [4.166, 10.046, 9.191], [2.965, 0.453, 9.734], [7.249, 1.538, 14.631], [0.028, 6.51, 5.314], [7.82, 1.823, 10.68], [10.154, 7.907, 7.468], [0.73, 8.076, 11.563], [5.563, 3.87, 5.041], [4.366, 4.037, 7.34], [1.661, 2.637, 13.062], [4.326, 9.26, 6.094], [7.028, 4.199, 5.743], [9.294, 5.081, 8.933], [9.949, 8.514, 12.372], [3.38, 8.829, 8.459], [7.637, 2.713, 5.951], [5.084, 9.579, 10.441], [4.516, 2.129, 10.999], [1.472, 2.885, 6.012], [2.905, 5.278, 10.776], [6.546, 7.75, 9.084], [5.801, 8.152, 10.533], [0.607, 7.782, 6.145], [1.321, 5.047, 11.021], [0.201, 0.11, 6.266], [8.013, 7.821, 9.852], [5.144, 4.735, 12.019], [-0.774, 2.338, 16.177], [8.231, 2.784, 14.052], [7.255, 8.067, 11.306], [1.792, 2.91, 7.603], [9.182, 0.542, 5.954], [4.531, 5.516, 10.77], [8.474, 2.185, 9.302], [9.522, 5.233, 7.364], [5.922, 1.715, 13.654], [2.152, 2.849, 10.047], [10.381, 8.952, 8.7], [7.81, 1.194, 6.451], [5.103, 0.162, 6.487], [3.623, 8.076, 7.034], [10.141, 2.097, 9.119], [0.386, 2.152, 13.953], [5.194, 0.178, 8.095], [0.514, 9.245, 5.43], [6.644, 5.122, 7.038], [0.252, 3.848, 5.538], [9.777, 5.136, 5.777], [3.032, 1.67, 10.788], [-0.736, 9.73, 16.525], [8.309, 4.967, 5.055], [0.848, 4.568, 17.645], [4.511, 8.018, 21.799], [4.512, 5.299, 21.615], [1.014, 6.553, 23.196], [1.013, 5.3, 21.615], [2.416, 2.222, 16.305], [7.984, 5.599, 19.477], [4.509, 1.298, 23.188], [2.868, 1.42, 19.75], [2.759, 0.005, 23.553], [2.75, 9.344, 19.959], [6.26, 9.136, 22.085], [-0.739, 3.891, 22.102], [1.008, 2.773, 21.806], [2.82, 8.207, 18.155], [6.257, 2.445, 23.622], [8.008, 1.298, 23.19], [8.01, 2.776, 21.809], [6.202, 1.336, 19.675], [0.549, 5.919, 15.974], [6.276, 4.19, 19.954], [6.26, 7.7, 23.618], [1.004, 0.049, 21.601], [8.014, 5.304, 21.621], [8.007, 0.051, 21.602], [1.012, 8.02, 21.798], [4.567, 9.328, 18.032], [-0.742, 2.444, 23.624], [4.509, 0.047, 21.6], [8.031, 0.174, 14.414], [2.76, 3.888, 22.095], [1.191, 0.208, 19.525], [-0.659, 4.155, 19.925], [4.488, 5.428, 19.468], [2.762, 7.701, 23.617], [0.986, 5.674, 19.47], [4.543, 0.269, 19.453], [-0.779, 3.184, 18.108], [4.503, 6.787, 17.699], [2.634, 4.162, 19.886], [4.511, 6.552, 23.197], [0.759, 1.822, 18.398], [-0.718, 6.743, 19.608], [9.623, 7.244, 15.867], [6.257, 0.003, 23.557], [2.764, 5.256, 23.57], [6.308, 7.922, 16.036], [4.441, 1.535, 17.744], [8.466, 1.777, 18.628], [2.761, 9.136, 22.081], [4.42, 4.082, 17.992], [0.998, 9.516, 14.598], [6.262, 5.257, 23.575], [7.757, 9.449, 17.998], [8.012, 8.023, 21.807], [6.221, 9.333, 19.995], [7.886, 0.156, 19.538], [4.511, 2.772, 21.803], [-0.731, 5.257, 23.578], [1.007, 1.298, 23.189], [8.074, 4.334, 17.883], [2.829, 2.779, 18.211], [6.262, 8.108, 18.259], [6.156, 6.663, 19.681], [-0.738, 9.138, 22.083], [-0.744, 0.003, 23.558], [8.014, 6.555, 23.203], [9.533, 8.224, 17.803], [6.26, 3.89, 22.1], [-0.662, 9.672, 19.723], [2.758, 2.446, 23.618], [-0.735, 7.701, 23.617], [4.776, 7.041, 15.73], [1.642, 9.857, 17.768], [6.28, 2.755, 11.887], [1.878, 6.285, 14.609], [4.216, 7.447, 13.893], [4.832, 5.231, 15.255], [4.31, 1.675, 15.392], [9.323, 8.968, 14.474], [7.946, 6.976, 17.958], [-0.414, 4.573, 14.843], [2.679, 8.817, 14.172], [6.539, 1.9, 16.048], [3.509, 5.263, 13.639], [2.135, 8.408, 12.307], [3.115, 8.18, 16.032], [0.641, 6.419, 11.351], [1.006, 7.16, 17.72], [6.362, 2.833, 18.118], [3.597, -0.126, 14.331], [2.777, 6.694, 19.571], [0.785, 0.682, 16.197], [2.986, 3.128, 13.835]]}, "notes_on_the_results": {"known_limit": "Where our DFT code holds a lanthanide's 4f shell in the core, it uses pslibrary's PAW files with an added f projector. That projector was set by agreement with VASP, so a repeat in VASP isn't wholly independent. "}, "run_times": ["melt and quench of 2 cells with the learned potential PET-MAD, 64 runs (166 atoms): 2,017 to 4,886 s each on 4 vCPUs (AMD EPYC, Intel Xeon).", "r²SCAN relaxation in our DFT code, 128 runs (166 atoms): 128 to 1,450 s each on 16 vCPUs (AMD EPYC, Intel Xeon).", "HSE06 single point in our DFT code, 4 runs (166 atoms): 413 to 630 s each on 16 vCPUs (AMD EPYC)."]}